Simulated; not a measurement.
{"series": "The cleavage of MnP-type NiSi", "what_changes": "the plane", "about": "These values are gathered from the members' own records, and the series may have further members that aren't given here. A pair of members is compared in the methods that have both. The methods disagree on it if two put it in opposite orders, each by more than any stated margin, and it's otherwise too close to tell if one is within that margin. Signs are counted likewise. A percentage is null where the mean size is within the margin. Agreement between methods doesn't show that they're right.", "quantities": [{"quantity": "the lowest relaxed work of separation, in J/m²", "methods_and_checks": ["The work of separation is the energy to part the crystal at a cut, per unit area, and so is the sum of the two new faces' energies. The rigid one moves the two sides apart with no atom relaxed, and the traction is its slope with the opening. r²SCAN relaxed a member in VASP 6.6.1 (a patched build), and any other functional is a single point on its structures, strained to its own lattice but for HSE06 and r²SCAN+rVV10. The main method missed its check against published measurements, most of them taken from abstracts or at second hand: Griffith's toughness was off by 64% (1.3 MPa√m) at the median of 12 measured planes of metallic crystals, and too low in 9, as plastic flow adds to the real one, and the order was right in 60% of the pairs whose measurements differ by over 30%. The plane of lowest toughness was one that is seen to cleave most readily in 36 of 47 crystals."], "members": [{"member": "(0 0 1)", "r2SCAN": 3.85, "PBEsol": 4.07, "RPBE": 3.13, "r2SCAN+rVV10": 4.41}, {"member": "(1 0 0)", "note": "The wider slab's relaxation reaches its held middle, whose bonds changed by up to 7.6% and whose forces reach 0.3 eV/Å. So a thicker slab may give a lower work.", "r2SCAN": 4.28, "PBEsol": 4.57, "RPBE": 3.57, "r2SCAN+rVV10": 4.84}, {"member": "(1 0 1)", "note": "No wider cell was searched.", "r2SCAN": 3.76, "PBEsol": 4.04, "RPBE": 3.0, "r2SCAN+rVV10": 4.3}, {"member": "(0 1 0)", "note": "No wider cell was searched.", "r2SCAN": 4.07, "PBEsol": 4.33, "RPBE": 3.29, "r2SCAN+rVV10": 4.61}, {"member": "(0 1 1)", "note": "No wider cell was searched.", "r2SCAN": 3.46, "PBEsol": 3.78, "RPBE": 2.75, "r2SCAN+rVV10": 4.01}, {"member": "(1 1 0)", "note": "No wider cell was searched.", "r2SCAN": 3.78, "PBEsol": 4.13, "RPBE": 3.03, "r2SCAN+rVV10": 4.34}, {"member": "(1 1 1)", "note": "No wider cell was searched.", "r2SCAN": 3.63, "PBEsol": 3.89, "RPBE": 2.9, "r2SCAN+rVV10": 4.18}], "agreement": {"margin": 0.03, "all methods": {"on_each_member's_sign": {"agree": 7, "disagree": 0}, "on_each_pair's_order": {"agree": 18, "disagree": 1, "too_close_to_tell": 2}}, "PBEsol against r2SCAN": {"on_each_member's_sign": {"agree": 7, "disagree": 0}, "on_each_pair's_order": {"agree": 18, "disagree": 1, "too_close_to_tell": 2}, "mean_difference": 0.283, "mean_absolute_difference_as_percent_of_the_mean_size": 7.4, "mean_absolute_difference_in_changes_between_members_as_percent_of_their_mean_size": 15.7}, "RPBE against r2SCAN": {"on_each_member's_sign": {"agree": 7, "disagree": 0}, "on_each_pair's_order": {"agree": 20, "disagree": 0, "too_close_to_tell": 1}, "mean_difference": -0.737, "mean_absolute_difference_as_percent_of_the_mean_size": 19.2, "mean_absolute_difference_in_changes_between_members_as_percent_of_their_mean_size": 9.9}, "r2SCAN+rVV10 against r2SCAN": {"on_each_member's_sign": {"agree": 7, "disagree": 0}, "on_each_pair's_order": {"agree": 20, "disagree": 0, "too_close_to_tell": 1}, "mean_difference": 0.551, "mean_absolute_difference_as_percent_of_the_mean_size": 14.4, "mean_absolute_difference_in_changes_between_members_as_percent_of_their_mean_size": 3.2}}}, {"quantity": "the rigid work of separation, in J/m²", "methods_and_checks": ["The work of separation is the energy to part the crystal at a cut, per unit area, and so is the sum of the two new faces' energies. The rigid one moves the two sides apart with no atom relaxed, and the traction is its slope with the opening. r²SCAN relaxed a member in VASP 6.6.1 (a patched build), and any other functional is a single point on its structures, strained to its own lattice but for HSE06 and r²SCAN+rVV10. The main method missed its check against published measurements, most of them taken from abstracts or at second hand: Griffith's toughness was off by 64% (1.3 MPa√m) at the median of 12 measured planes of metallic crystals, and too low in 9, as plastic flow adds to the real one, and the order was right in 60% of the pairs whose measurements differ by over 30%. The plane of lowest toughness was one that is seen to cleave most readily in 36 of 47 crystals."], "members": [{"member": "(0 0 1)", "r2SCAN": 4.39, "PBEsol": 4.53, "RPBE": 3.59, "r2SCAN+rVV10": 4.94}, {"member": "(1 0 0)", "note": "The wider slab's relaxation reaches its held middle, whose bonds changed by up to 7.6% and whose forces reach 0.3 eV/Å. So a thicker slab may give a lower work.", "r2SCAN": 4.9, "PBEsol": 5.05, "RPBE": 3.96, "r2SCAN+rVV10": 5.46}, {"member": "(1 0 1)", "note": "No wider cell was searched.", "r2SCAN": 4.15, "PBEsol": 4.37, "RPBE": 3.39, "r2SCAN+rVV10": 4.7}, {"member": "(0 1 0)", "note": "No wider cell was searched.", "r2SCAN": 4.28, "PBEsol": 4.48, "RPBE": 3.47, "r2SCAN+rVV10": 4.83}, {"member": "(0 1 1)", "note": "No wider cell was searched.", "r2SCAN": 3.78, "PBEsol": 4.04, "RPBE": 3.01, "r2SCAN+rVV10": 4.33}, {"member": "(1 1 0)", "note": "No wider cell was searched.", "r2SCAN": 4.67, "PBEsol": 4.97, "RPBE": 3.78, "r2SCAN+rVV10": 5.25}, {"member": "(1 1 1)", "note": "No wider cell was searched.", "r2SCAN": 4.21, "PBEsol": 4.42, "RPBE": 3.35, "r2SCAN+rVV10": 4.78}], "agreement": {"margin": 0.03, "all methods": {"on_each_member's_sign": {"agree": 7, "disagree": 0}, "on_each_pair's_order": {"agree": 20, "disagree": 1}}, "PBEsol against r2SCAN": {"on_each_member's_sign": {"agree": 7, "disagree": 0}, "on_each_pair's_order": {"agree": 21, "disagree": 0}, "mean_difference": 0.211, "mean_absolute_difference_as_percent_of_the_mean_size": 4.9, "mean_absolute_difference_in_changes_between_members_as_percent_of_their_mean_size": 15.7}, "RPBE against r2SCAN": {"on_each_member's_sign": {"agree": 7, "disagree": 0}, "on_each_pair's_order": {"agree": 20, "disagree": 1}, "mean_difference": -0.833, "mean_absolute_difference_as_percent_of_the_mean_size": 19.2, "mean_absolute_difference_in_changes_between_members_as_percent_of_their_mean_size": 18.3}, "r2SCAN+rVV10 against r2SCAN": {"on_each_member's_sign": {"agree": 7, "disagree": 0}, "on_each_pair's_order": {"agree": 21, "disagree": 0}, "mean_difference": 0.559, "mean_absolute_difference_as_percent_of_the_mean_size": 12.9, "mean_absolute_difference_in_changes_between_members_as_percent_of_their_mean_size": 3.1}}}, {"quantity": "the peak of the rigid traction, in GPa", "methods_and_checks": ["The work of separation is the energy to part the crystal at a cut, per unit area, and so is the sum of the two new faces' energies. The rigid one moves the two sides apart with no atom relaxed, and the traction is its slope with the opening. r²SCAN relaxed a member in VASP 6.6.1 (a patched build), and any other functional is a single point on its structures, strained to its own lattice but for HSE06 and r²SCAN+rVV10. The main method missed its check against published measurements, most of them taken from abstracts or at second hand: Griffith's toughness was off by 64% (1.3 MPa√m) at the median of 12 measured planes of metallic crystals, and too low in 9, as plastic flow adds to the real one, and the order was right in 60% of the pairs whose measurements differ by over 30%. The plane of lowest toughness was one that is seen to cleave most readily in 36 of 47 crystals."], "members": [{"member": "(0 0 1)", "r2SCAN": 30.7, "PBEsol": 30.9, "RPBE": 26.4, "r2SCAN+rVV10": 31.9}, {"member": "(1 0 0)", "note": "The wider slab's relaxation reaches its held middle, whose bonds changed by up to 7.6% and whose forces reach 0.3 eV/Å. So a thicker slab may give a lower work.", "r2SCAN": 35.2, "PBEsol": 35.6, "RPBE": 29.9, "r2SCAN+rVV10": 36.5}, {"member": "(1 0 1)", "note": "No wider cell was searched.", "r2SCAN": 32.1, "PBEsol": 32.7, "RPBE": 27.6, "r2SCAN+rVV10": 33.3}, {"member": "(0 1 0)", "note": "No wider cell was searched.", "r2SCAN": 31.9, "PBEsol": 32.1, "RPBE": 26.6, "r2SCAN+rVV10": 33.1}, {"member": "(0 1 1)", "note": "No wider cell was searched.", "r2SCAN": 28.3, "PBEsol": 29.3, "RPBE": 24.1, "r2SCAN+rVV10": 29.6}, {"member": "(1 1 0)", "note": "No wider cell was searched.", "r2SCAN": 28.8, "PBEsol": 30.0, "RPBE": 24.8, "r2SCAN+rVV10": 30.1}, {"member": "(1 1 1)", "note": "No wider cell was searched.", "r2SCAN": 30.8, "PBEsol": 32.1, "RPBE": 26.4, "r2SCAN+rVV10": 32.2}], "agreement": {"margin": 0.3, "all methods": {"on_each_member's_sign": {"agree": 7, "disagree": 0}, "on_each_pair's_order": {"agree": 17, "disagree": 0, "too_close_to_tell": 4}}, "PBEsol against r2SCAN": {"on_each_member's_sign": {"agree": 7, "disagree": 0}, "on_each_pair's_order": {"agree": 18, "disagree": 0, "too_close_to_tell": 3}, "mean_difference": 0.7, "mean_absolute_difference_as_percent_of_the_mean_size": 2.2, "mean_absolute_difference_in_changes_between_members_as_percent_of_their_mean_size": 20.7}, "RPBE against r2SCAN": {"on_each_member's_sign": {"agree": 7, "disagree": 0}, "on_each_pair's_order": {"agree": 17, "disagree": 0, "too_close_to_tell": 4}, "mean_difference": -4.57, "mean_absolute_difference_as_percent_of_the_mean_size": 14.7, "mean_absolute_difference_in_changes_between_members_as_percent_of_their_mean_size": 22.1}, "r2SCAN+rVV10 against r2SCAN": {"on_each_member's_sign": {"agree": 7, "disagree": 0}, "on_each_pair's_order": {"agree": 19, "disagree": 0, "too_close_to_tell": 2}, "mean_difference": 1.27, "mean_absolute_difference_as_percent_of_the_mean_size": 4.1, "mean_absolute_difference_in_changes_between_members_as_percent_of_their_mean_size": 3.2}}}, {"quantity": "Griffith's toughness at its least, in MPa√m", "methods_and_checks": ["The work of separation is the energy to part the crystal at a cut, per unit area, and so is the sum of the two new faces' energies. The rigid one moves the two sides apart with no atom relaxed, and the traction is its slope with the opening. r²SCAN relaxed a member in VASP 6.6.1 (a patched build), and any other functional is a single point on its structures, strained to its own lattice but for HSE06 and r²SCAN+rVV10. The main method missed its check against published measurements, most of them taken from abstracts or at second hand: Griffith's toughness was off by 64% (1.3 MPa√m) at the median of 12 measured planes of metallic crystals, and too low in 9, as plastic flow adds to the real one, and the order was right in 60% of the pairs whose measurements differ by over 30%. The plane of lowest toughness was one that is seen to cleave most readily in 36 of 47 crystals."], "members": [{"member": "(0 0 1)", "r2SCAN": 0.91}, {"member": "(1 0 0)", "note": "The wider slab's relaxation reaches its held middle, whose bonds changed by up to 7.6% and whose forces reach 0.3 eV/Å. So a thicker slab may give a lower work.", "r2SCAN": 1.04}, {"member": "(1 0 1)", "note": "No wider cell was searched.", "r2SCAN": 0.99}, {"member": "(0 1 0)", "note": "No wider cell was searched.", "r2SCAN": 0.93}, {"member": "(0 1 1)", "note": "No wider cell was searched.", "r2SCAN": 0.86}, {"member": "(1 1 0)", "note": "No wider cell was searched.", "r2SCAN": 0.94}, {"member": "(1 1 1)", "note": "No wider cell was searched.", "r2SCAN": 0.93}]}]}